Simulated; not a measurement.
{"formula": "TaNiAs", "space_group": "Pnma", "property": "optical response and colour of a metal", "method": {"name": "r²SCAN", "program": "dft", "known_error": "In our tests on 21 metals, its reflectance near 633 nm missed the measured one by 4 percentage points in the median, but by 19 to 28 in copper, TiN and AuAl₂, and in an earlier test by 38 in VN."}, "notes": ["The spectrum is that of independent particles, without local fields or spin–orbit coupling. The free electrons' damping isn't calculated, but taken as 0.1 eV. The transitions between bands are smeared by 0.1 eV, and their lifetimes, which would smooth peaks and dips, are left out.", "A reflectance is a flat surface's at normal incidence, and the colour is that of its mirror reflection in daylight. They and ε are means over polarisations. The film is free-standing and has that mean ε, and the sunlight is AM1.5G. The sphere is far smaller than the wavelength, and a value for a range is a mean over photon energy.", "The lowest plasmon is taken as the first energy at which ε₁ rises through zero with an ε₂ under 2, or under 5 if that zero is sharp. The strongest peak of energy loss can lie far higher. Over 8 eV ε₁ often grazes zero, so the plasmon can be many eV wide, and another zero could have counted. Its energy hasn't been tested against measurement."], "values": {"unscreened_plasma_energy_of_free_electrons_eV": 2.32, "least_unscreened_plasma_energy_over_polarisations_eV": 2.22, "polarisation_of_plasmon_and_onset": "none, as they are those of the mean ε", "lowest_plasmon_eV": 22.33, "interband_onset_eV": null, "reflectance_percent": {"450 nm": 46, "550 nm": 48, "633 nm": 49, "650 nm": 50}, "permittivity_at_633_nm": {"ε1": 4.8, "ε2": 19}, "interband_ε2": {"0.5 eV": 78, "0.75 eV": 53, "1 eV": 37, "1.25 eV": 32, "1.5 eV": 23, "2 eV": 19, "3 eV": 18, "5 eV": 9.9}, "colour_CIELAB": {"L*": 75, "a*": 2, "b*": 2, "C*": 3}, "sunlight_absorbed_by_an_opaque_piece_percent": 46, "daylight_through_a_10_nm_film_percent": 25, "width_of_hyperbolic_range_eV": 0.0, "absorption_of_a_small_sphere_in_water_um2_per_um3": {"400 to 700 nm": 12, "700 to 1350 nm": 5.1}, "mean_interband_ε2_from_800_to_2500_nm": 42}, "structure": {"cell": {"a": 6.301, "b": 3.664, "c": 7.289}, "sites": [["Ta", "4c", 0.0151, 0.25, 0.161], ["Ni", "4c", 0.1654, 0.25, 0.5788], ["As", "4c", 0.2937, 0.25, 0.8815]], "relaxed_in": "r²SCAN", "starting_structure": "a calculated one from the Materials Project"}, "ground_state": {"method": "r²SCAN", "program": "dft", "energy_above_hull_meV_per_atom": 36, "magnetic_order": "none"}, "notes_on_the_results": {"notes": ["The free electrons' plasma energy is 2.32 eV (2.4 along a, 2.2 along b and 2.3 along c). The mean ε₁ first rises through zero at 0.22 eV, but with an ε₂ of 141 that is too damped to count as a plasmon. The lowest zero that is sharp, or has little loss, is the plasmon at 22.33 eV.", "Up to 8 eV, the mean ε₂ of the transitions between bands has a local peak of 11 at 6.1 eV. It is already over 1 at 0.3 eV, the lowest energy that is looked at, so no onset is given. A clear window, in which it stays under 1 just above the plasmon, is looked for only where the plasmon lies under 5 eV.", "At 633 nm, depending on the polarisation, it reflects 51% along a, 50% along b and 46% along c, a contrast of 5 points.", "The absorption of a small sphere of it in water has no strong, clear peak between 0.5 and 5 eV, but rises to 44 μm² per μm³ by 5 eV. The sphere's plasmon needs ε₁ near −3.5 and a small ε₂.", "From 1.05 eV to 1.55 eV, ε₁ is negative for one polarisation and positive for another, and that is the widest of several such stretches. But to count as hyperbolic it has to be larger in size than ε₂ in both, and no such range is 0.05 eV wide. Within that stretch it comes nearest at 1.23 eV, where ε is 4.0 + 30i along a, 4.4 + 33i along b and −4.6 + 35i along c."]}, "run_times": {"this_property": ["r²SCAN single point with independent-particle optics (12 atoms, 360 k-points, 93 empty bands): 83 min on 4 vCPUs (AMD EPYC)."]}}